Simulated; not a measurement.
{"formula": "AgVF5", "space_group": "C2/c", "property": "band gap", "method": {"name": "HSE06, without phonons or spin–orbit coupling", "program": "dft", "known_error": "In our tests on 44 magnetic insulators of 3d metals, HSE06 missed the measured gap, mostly an edge of absorption, by 0.7 eV on average, and was usually too wide."}, "notes": ["HSE06's band edges were sought on its k-mesh, at points where the ground state's bands lie at or near their edges, and where its own levels pointed to a narrower gap. So a place that symmetry doesn't fix is usually taken from those bands, and is only rough.", "Excitations within a partly filled d shell can absorb light far below this gap.", "Coordinates of k are in the reciprocal axes of the conventional cell.", "The remaining notes are on the crystal's structure and ground state.", "r²SCAN+U can choose the wrong magnetic order, or give one to a crystal that really has none.", "A U can give moments to a compound with one d electron that really has none, as it does the metal SrVO₃, and VO₂, whose ions really pair."], "caution": "The crystal's structure or ground state is in some doubt; see the notes after the results.", "structure": {"cell": {"a": 8.879, "b": 6.523, "c": 7.658, "beta": 112.25}, "sites": [["Ag", "4e", 0, 0.4799, 0.25], ["V", "4a", 0, 0, 0], ["F", "4e", 0, 0.0391, 0.25], ["F", "8f", 0.0529, 0.2764, 0.0018], ["F", "8f", 0.2089, 0.0678, 0.5999]], "relaxed_in": "r²SCAN+U (U = 1 eV on V)", "starting_structure": "a calculated one from the Alexandria database"}, "values": {"band_gap_eV": 2.53, "gap_type": "indirect, but nearly direct", "valence_top_at": "near k = (0.44, 0.05, 0)", "conduction_bottom_at": "zone-boundary point k = (0.5, 0.5, 0)", "least_direct_gap_eV": 2.54, "least_direct_gap_at": "near k = (0.44, 0.05, 0)", "sizes_of_the_largest_moments_within_atomic_spheres_μB": {"V": 0.77}}, "ground_state": {"method": "r²SCAN+U", "program": "dft", "energy_above_hull_meV_per_atom": 0, "band_gap_eV": 0.96, "magnetic_order": "antiferromagnetic", "kind_of_order_is_decided_in_this_method": false}, "notes_on_the_results": {"notes": ["The remaining notes are on the crystal's structure and ground state.", "The magnetic order is undecided, since the lowest states are too close to rank with confidence.", "The gap depends on the order: in r²SCAN+U and on the same k-points, another state, with a net moment of 1.0 μB per formula unit, has a gap that is 0.19 eV narrower."]}, "run_times": {"this_property": ["HSE06 single point with band energies (14 atoms, 45 k-points, bands at 7 k-points, spin-polarised): 62 s on 16 vCPUs (Intel Xeon)."]}}